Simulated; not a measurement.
{"formula": "VCl2", "space_group": "P-3m1", "property": "relaxed structure and ground state", "method": {"name": "vdW-DF-cx", "program": "VASP 6.6.1", "in_general": "The crystal is relaxed with density functional theory in VASP, a plane-wave PAW code, using vdW-DF-cx, a nonlocal van der Waals functional, with spin. DFT starts from a learned potential's guess (PET-MAD or PET-OMat) where that lies near the starting structure, and from the starting structure too where the guess goes far. A few collinear magnetic orders are tried wherever a moment survives, and the relaxation keeps the starting symmetry unless such an order lowers it. All this is at 0 K, for perfectly ordered crystals, without zero-point energy, spin–orbit coupling or a Hubbard U. VASP gives the energies, forces and stresses, and our own optimiser moves the atoms and the cell, with the stress corrected for the finite cutoff.", "caveats": ["This functional's exchange is a GGA's, which makes a magnetic insulator's gap far too narrow, or closes it. In our test rev-vdW-DF2 gave NiCl₂ 1.0 eV, where HSE06 gave 4.2."]}, "notes": ["This functional's exchange is a GGA's, which makes a magnetic insulator's gap far too narrow, or closes it. In our test rev-vdW-DF2 gave NiCl₂ 1.0 eV, where HSE06 gave 4.2."], "caution": "Some of these results are doubtful; see the notes after them.", "values": {"volume_Å3_per_atom": 20.43, "density_g_per_cm3": 3.3, "formation_energy_eV_per_atom": -1.328, "band_gap_eV": 1.42, "least_direct_gap_eV": 1.43, "magnetic_order": "antiferromagnetic", "net_spin_moment_μB_per_formula_unit": 0.0, "largest_atomic_spin_moment_μB": 2.24}, "structure": {"cell": {"a": 3.443, "c": 5.97}, "sites": [["V", "1a", 0, 0, 0], ["Cl", "2d", "1/3", "2/3", 0.238]], "relaxed_in": "vdW-DF-cx", "starting_structure": "a calculated one from the Materials Project", "before_relaxation": {"space_group": "P-3m1", "cell": {"a": 3.639, "c": 6.091}, "sites": [["V", "1a", 0, 0, 0], ["Cl", "2d", "1/3", "2/3", 0.2217]]}}, "measured": ["Measured at an unlisted temperature: a = 3.600 Å and c = 5.830 Å (Acta Chemica Scandinavica 13, 2146, 1959; COD 1528165). The relaxed volume is 6.3% smaller. Only the cell is compared, since that entry's coordinates are uncertain."], "notes_on_the_results": {"notes": ["Relaxed VCl₂: space group P-3m1, 3 atoms in the primitive cell, 20.43 Å³ per atom, 3.30 g/cm³", "Neighbours: V has 6 Cl at 2.44 Å [VCl₆ octahedron]. Cl has 3 V at 2.44 Å. The shortest V–V distance is 3.44 Å.", "The strongest bonds, judged by their lengths, form layers, and the shortest contact between those is Cl–Cl at 3.71 Å.", "Formation energy: −1.328 eV per atom, from bcc V (space group Im-3m) and Cl₂ molecules.", "Magnetism: antiferromagnetic, with no net moment. Spins are opposed in 2/3 of the V–V pairs at 3.44 Å. The moments within atomic spheres, whose radii are about 0.4 of each atom's shortest bond and so grow with it, are V ±2.24 μB.", "This is the lowest state found from 14 collinear starts. On one structure close to the final one, rougher runs with fewer k-points give the states these energies in meV per V, by the share of V–V pairs that are opposed: this order (2/3 at 3.44 Å and half at 5.96 Å), −170; 2/3 at 3.44 Å and 3/4 at 5.96 Å, −165; parallel, 0; none at 3.44 Å and 1/4 at 5.96 Å, +0.6. With each relaxed and with the full k-points, this state lies 123 meV per V below parallel spins. The list leaves out further states, from −164 up.", "By our own fit to the orders' energies, the V–V pairs at 3.44 Å favour opposed spins, yet this order has 1/3 of them parallel. So a non-collinear order, which this search leaves out, is likely to be lower on the undistorted crystal, although this order's distortion can make up for that.", "This order strains the crystal by up to 1.4% and shifts atoms by up to 0.10 Å, which is averaged out in the structure above. Before that averaging, V has 6 Cl (2 at 2.43, 2 at 2.45 and 2 at 2.46 Å).", "Band gap (vdW-DF-cx): 1.42 eV, indirect. The least direct gap is 1.43 eV. That is in the zone of the magnetic cell, which is 4 times as large as the crystal's primitive cell and folds its bands."]}, "run_times": {"this_calculation": ["VASP, vdW-DF-cx single point, 22 runs (light settings): from 12 s (3 atoms, 75 k-points) to 4.0 min (12 atoms, 48 k-points, spin-polarised) on 16 vCPUs, summing to 25 min.", "The learned potential PET-OMat, finite-difference Hessian to precondition DFT's relaxation, 8 runs: from 8 s (3 atoms) to 11 s (6 atoms) on 4 vCPUs (AMD EPYC), summing to 80 s.", "VASP, vdW-DF-cx relaxation, 8 runs (spin-polarised): from 96 s (3 atoms, 100 k-points, 3 steps) to 12 min (12 atoms, 128 k-points, 3 steps) on 16 vCPUs, summing to 46 min.", "VASP, vdW-DF-cx single point with band energies (12 atoms, 128 k-points, bands at 178 k-points, spin-polarised): 17 min on 16 vCPUs (Intel Xeon).", "Together these used 24 vCPU-hours."]}}